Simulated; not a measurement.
{"formula": "HfPd2", "space_group": "I4/mmm", "property": "electric field gradients and quadrupole couplings", "method": {"name": "r²SCAN", "program": "our DFT code", "known_error": "In our tests on 74 crystals, 83 quadrupole couplings of various elements lay typically 10% from the measured ones, and within 25% four times in five, though small ones can be far off."}, "notes": ["The gradients are for atoms at rest. Vzz is the tensor's principal value of largest size. A coupling is the size of eQVzz/h, for the isotope's tabulated quadrupole moment Q (Stone, IAEA, INDC(NDS)-0833, 2021).", "Spin–orbit coupling is left out, which can move the gradients at and beside Hf. In our tests it moved some heavy elements' by next to nothing, and Bi's in Bi₂Se₃ by over half.", "The gradient at Pd is what is left of large parts that cancel. In our repeats of gradients over 0.3 × 10²¹ V/m² that passed our other checks, our DFT code's and VASP's sizes differed by over a quarter at 3 of 36 sites of Pd and 12 of 55 of Pt."], "caution": "Some of these results are doubtful; see the notes after them.", "structure": {"cell": {"a": 3.405, "c": 8.713}, "sites": [["Hf", "2a", 0, 0, 0], ["Pd", "4e", 0, 0, 0.3387]], "relaxed_in": "r²SCAN", "starting_structure": "a calculated one from the Materials Project"}, "values": {"sites": {"Hf": {"Vzz_1e21_V_per_m2": 4.03, "asymmetry": 0.0, "Vzz_axis": "along c (towards a neighbouring Pd)", "isotope": "177Hf", "quadrupole_coupling_size_MHz": 328, "highest_NQR_line_MHz": 70.4}, "Pd": {"Vzz_1e21_V_per_m2": -9.73, "asymmetry": 0.0, "isotope": "105Pd", "quadrupole_coupling_size_MHz": 155, "highest_NQR_line_MHz": 46.6}}}, "ground_state": {"method": "r²SCAN", "program": "our DFT code", "energy_above_hull_meV_per_atom": 9, "magnetic_order": "none"}, "notes_on_the_results": {"notes": ["At Pd, a coarser mesh of k-points may change the gradient by up to a quarter, or by 0.04 × 10²¹ V/m² where it is small."]}, "run_times": {"this_property": ["Our DFT code, r²SCAN single point with electric field gradients (3 atoms, 21,952 k-points): 18 s on 16 vCPUs (AMD EPYC).", "Our DFT code, r²SCAN single point with electric field gradients (3 atoms, 7,776 k-points): 21 s on 4 vCPUs (AMD EPYC).", "Together these used 6.2 vCPU-minutes."]}}